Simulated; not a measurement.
{"step": "Al(C2H5)3Cl* + RuCl(CO)3* → Al(C2H5)2Cl* + Ru(C2H5)Cl(CO)3*", "face": "RuAl(110)", "about": "Part of a network of reactions for the thermal atomic layer deposition of RuAl on itself. The slab was cut from the crystal at rev-vdW-DF2's lattice (a = 2.993 Å), and is 6.3 Å thick, with its lowest 50% of atoms held and Al and Ru outermost. In rev-vdW-DF2 its surface energy is 42% above that of the lowest face that was tried, (100), at chemical potentials midway between those of the film's equilibria with its two neighbouring solids. In rev-vdW-DF2's tests of this slab with Cl, CO and an adatom, a finer k-mesh than the energies' moved an energy of adsorption by up to 0.007 eV (0.4%), a wider cell (where the site was the same) by 0.01 eV (0.6%), and more held layers by 0.05 eV (2.7%), where the percentages are of those energies' mean size. The clean slab has no moment in rev-vdW-DF2, but r²SCAN+rVV10 has a magnetic state that is 1 meV an atom lower, which isn't used.", "method": "Plane-wave PAW DFT in our DFT code. rev-vdW-DF2 made the structures and vibrations, from starts that learned potentials proposed, and r²SCAN+rVV10, optB88-vdW and RPBE are single points on those structures. optB88-vdW is close kin to rev-vdW-DF2, so their agreement shows little, and RPBE has no dispersion, so it binds large fragments too weakly. A star marks what is adsorbed. Each fragment is alone in its cell on a clean face, where a film that grows is crowded and rough. Energies are electronic, with no zero-point energy unless they say so. The slab is Al56Ru56, with its lowest 56 atoms held, in a cell of 1.77 nm² by 27.5 Å, with a dipole correction. Its k-mesh is 2×2 shifted for structures and 3×3 shifted for energies, which are extrapolated from a Gaussian smearing of 0.2 eV. Each energy had a search for lower electronic states. rev-vdW-DF2's also tested for a magnet, and the other methods have spin only where it found one. Wavenumbers are with the slab held still, so by the reduced mass the stretch of a bond to one of its atoms is too low, by up to about half where that atom is much the lighter. Reactants and products are each at their lowest found, and apart, from runs that aren't among those timed here. Atoms count as bonded within 1.22 times the sum of their covalent radii plus 0.1 Å, and hollows of different stacking aren't told apart.", "search": "The learned potential PET-MAD began 36 scans and 80 guesses with the bonds half made, and refined the lowest. Another learned potential climbed from 32 copies of the lowest tops. DFT tried 2 of the lowest paths, and a lower one may exist. Moves between sites and conformers are taken to be faster than the step. One calculator jumped between all these structures, which is the likely cause of any warning on its trajectory's energy.", "known_errors": ["Against 15 barriers of small molecules on Ru, Rh, Ir and NiAl, derived from measurements (three are those of functionals that match molecular beams, one of them RPBE), the mean absolute error was 0.41 eV (46% of the mean size) in rev-vdW-DF2, 0.50 (55%) in r²SCAN+rVV10, 0.35 (39%) in optB88-vdW and 0.16 (18%) in RPBE. On average rev-vdW-DF2 put the 7 from the gas 0.56 eV (77%) too low, the 5 splittings on the surface 0.29 eV (31%) too low and the 3 recombinations 0.28 eV (22%) too high. In rev-vdW-DF2, 29 differences between them of over 0.2 eV (0.87 on average) were 58% off, and 86% had the right sign. So rev-vdW-DF2 missed our pass mark (0.2 eV and 25%, with differences under 50% off and 85% right in sign). RPBE met it. Trends between faces are barely tested. No measured case had a halogen, a precursor or a large ligand, or was on Mo or a silicide.", "In all 26 whole reactions that were checked against tabulated enthalpies (of metal halides, carbonyls and RuO₄), all four methods put the way from the gaseous precursor to the film too far uphill, by a mean 1.6 to 1.9 eV a molecule (47% to 57% of the mean size). Their spread doesn't show this error, and how it's shared among the steps is unknown.", "A random 162 steps were searched again on PET-MAD alone, about three times as hard and from another seed. In rev-vdW-DF2 its top was over 0.1 eV lower (about 14% of a typical barrier) in 24, and that much higher in 11. Only 10 of the lower ones were converged saddles that lead to the products, and those were at most 0.5 eV lower.", "As a test of the program alone, VASP made r²SCAN+rVV10 single points on the same structures for 1099 steps of smaller fragments without spin. Its barriers differed from our DFT code's by a mean 0.004 eV (0.6% of their mean size), and by at most 0.03."], "outcome": "On the lowest proposed path DFT couldn't converge this step's saddle, so the barrier is only an estimate, which may be too high or too low. The top is no stationary point: DFT relaxed it with its reacting coordinates held where PET-MAD's path was highest, and with springs on any other bond within the adsorbate that was about to part. Its distances from the slab were held too, as a first relaxation slid away from that point or was otherwise unsound. ", "reaction_energy_eV": {"rev-vdW-DF2": -1.08, "r²SCAN+rVV10": -1.22, "optB88-vdW": -1.11, "RPBE": -1.0, "range": "0.22 eV, 20% of their mean size (0.14 eV without RPBE)", "signs": "agree"}, "in_rev-vdW-DF2": {"apart": {"Al(C2H5)3Cl*": "Al to 1 Al and 1 Ru; C to 2 Ru; H to 1 Ru; Cl to 1 Al and 2 Ru", "RuCl(CO)3*": "Ru to 2 Al and 2 Ru; C to 1 Al and 2 Ru (×3); O to 1 Ru (×2); Cl to 2 Ru", "Al(C2H5)2Cl*": "Al to 1 Al and 2 Ru; C to 1 Ru; Cl to 1 Ru", "Ru(C2H5)Cl(CO)3*": "Ru to 2 Al and 2 Ru; C to 1 Al and 2 Ru (×3); O to 1 Ru (×2); Cl to 2 Ru"}, "at_the_top": {"bonds_to_the_slab_Å": {"Cl23–Ru(s)": [2.41], "Ru24–Al(s)": [2.45, 2.69], "Ru24–Ru(s)": [2.74, 2.86], "C25–Ru(s)": [2.01, 2.38], "C25–Al(s)": [2.38], "O26–Ru(s)": [2.33], "C27–Ru(s)": [1.98, 1.98], "C29–Ru(s)": [2.13, 2.19], "C29–Al(s)": [2.29], "O30–Ru(s)": [2.24], "Cl31–Ru(s)": [2.48, 2.54]}, "own_bonds_Å": {"Al1–C2": 2.02, "C2–C5": 1.52, "Al1–C9": 2.02, "C9–C12": 1.53, "Al1–C16": 2.26, "C16–C19": 1.52, "Al1–Cl23": 2.32, "Ru24–C25": 2.05, "C25–O26": 1.23, "Ru24–C27": 2.49, "Ru24–O28": 2.22, "C27–O28": 1.24, "Ru24–C29": 2.0, "C29–O30": 1.24, "Ru24–Cl31": 2.68}, "bader_charge_e": -3.0, "bader_charges_e": {"Al1": 2.17, "C2": -0.63, "C5": 0.02, "C9": -0.56, "C12": 0.03, "C16": -0.54, "C19": 0.01, "Cl23": -0.7, "Ru24": 0.11, "C25": 0.38, "O26": -1.08, "C27": 0.38, "O28": -1.09, "C29": 0.3, "O30": -1.05, "Cl31": -0.48}, "work_function_eV": {"clean": 4.91, "with_it": 5.04}, "d_band_centre_of_the_bonded_atoms_when_clean_eV": -0.83, "largest_move_of_a_slab_atom_Å": 0.24, "wavenumbers_cm-1": "39i 28 35 45 73 79 85 96 104 112 116 132 144 148 152 162 176 179 192 197 201 219 228 230 238 248 256 264 276 299 303 309 316 324 345 351 367 377 392 409 460 468 528 530 545 564 607 623 798 894 898 908 922 932 964 984 1032 1047 1110 1134 1153 1215 1222 1275 1326 1330 1339 1356 1365 1387 1398 1407 1427 1443 1453 1454 1469 1535 2496 2656 2792 2871 2884 2908 2911 2927 2945 2955 2960 2963 2976 2985 3034"}}, "notes": ["Whatever has over nine atoms other than H is in a wider cell than the rest. Each energy is taken against its own cell's clean slab."], "doubts": ["Some of these results are doubtful; see the notes after them."], "notes_on_the_results": {"doubts": ["Al(C2H5)3Cl* is 0.15 eV higher in rev-vdW-DF2 in the lowest pose found with no bond past the usual limit.", "Ru(C2H5)Cl(CO)3* has a ligand that touches its Ru only by another atom than the usual C, which is 2.55 Å away."]}, "run_times": ["a search for a fragment's poses with the learned potential PET-MAD (135 atoms): 2,122 s on 16 vCPUs (Intel Xeon).", "a search for a step's saddles with the learned potential PET-MAD (143 atoms): 6,221 s on 16 vCPUs (AMD EPYC).", "rev-vdW-DF2 search for a saddle and its ends in our DFT code, with the learned potential PET-MAD choosing the steps (143 atoms): 3,038 s on 16 vCPUs (AMD EPYC).", "rev-vdW-DF2 relaxation of a slab in our DFT code (112 atoms): 59 s on 16 vCPUs (Intel Xeon).", "rev-vdW-DF2 single point on a slab in our DFT code, with a search for lower electronic states, 3 runs (112 to 143 atoms): 66 to 574 s each on 16 vCPUs (AMD EPYC, Intel Xeon).", "r²SCAN+rVV10 single point on a slab in our DFT code, with a search for lower electronic states, 2 runs (112 to 143 atoms): 235 to 339 s each on 16 vCPUs (AMD EPYC).", "optB88-vdW single point on a slab in our DFT code, with a search for lower electronic states, 2 runs (112 to 143 atoms): 102 to 145 s each on 16 vCPUs (AMD EPYC, Intel Xeon).", "RPBE single point on a slab in our DFT code, with a search for lower electronic states, 2 runs (112 to 143 atoms): 84 to 115 s each on 16 vCPUs (AMD EPYC, Intel Xeon).", "searches for saddles and their ends with a learned potential, and not DFT (143 atoms): 40 s on one shared H100.", "rev-vdW-DF2 relaxation of a held top in our DFT code, with the learned potential PET-MAD choosing the steps (143 atoms): 507 s on 16 vCPUs (Intel Xeon).", "rev-vdW-DF2 force constants of an adsorbate by finite differences in our DFT code, 6 runs (143 atoms): 1,090 to 3,162 s each on 16 vCPUs (AMD EPYC, Intel Xeon)."]}